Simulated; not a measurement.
{"formula": "TiNi4Rh", "space_group": "P6/mmm", "property": "Bader charges", "method": {"name": "r²SCAN, with Bader's analysis of the density", "program": "our DFT code", "known_error": "In our tests on over 100 crystals, our DFT code's and VASP's mean charges of an element differed by 0.01 e in the median, and by about 0.3 e at most, in perchlorates, where our DFT code's match a calculation with all the electrons."}, "notes": ["A Bader charge is not an oxidation state: in a salt it's usually smaller, and in an alloy it also counts how the atoms share the space.", "Our own script averages the atoms' charges, and gives any maximum of the density on a bond between two like atoms of a non-metal or metalloid to those atoms.", "Electrons between the atoms, as in an electride, count as an atom's unless the density has a maximum there."], "caution": "The crystal's structure or ground state is in some doubt; see the notes after the results.", "structure": {"cell": {"a": 4.047, "c": 4.985}, "sites": [["Ti", "1a", 0, 0, 0], ["Ni", "4h", "1/3", "2/3", 0.2541], ["Rh", "1b", 0, 0, 0.5]], "relaxed_in": "r²SCAN", "starting_structure": "a calculated one from the Alexandria database"}, "values": {"mean_charges_e": {"Ti": 1.51, "Ni": -0.23, "Rh": -0.58}, "mean_basin_volumes_Å3": {"Ti": 9.0, "Ni": 11.6, "Rh": 15.3}}, "ground_state": {"method": "r²SCAN", "program": "our DFT code", "energy_above_hull_meV_per_atom": 84, "magnetic_order": "ferromagnetic"}, "notes_on_the_results": {"notes": ["The remaining notes are on the crystal's structure and ground state.", "DFT often gives a metal weak moments that the real one lacks, so this one's may not be real."]}, "run_times": {"this_property": ["Our DFT code, r²SCAN single point with Bader charges (6 atoms, 1,440 k-points, spin-polarised): 40 s on 4 vCPUs (AMD EPYC)."]}}